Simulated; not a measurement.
{"formula": "Zr4C3", "space_group": "C2/m", "property": "plasma frequency and Fermi velocity", "method": {"name": "r²SCAN", "program": "The DFT code and BoltzTraP2 26.3.1", "known_error": "In our tests on 28 metals, its plasma frequencies missed the measured ones by 13% in the median and were mostly too high, most of all in the magnets Fe and FeSn, at 1.7 and 2.6 times the measured."}, "notes": ["BoltzTraP2 interpolated the bands from 1098 irreducible k-points. The sums over the Fermi surface are at 300 K, without spin–orbit coupling. The plasma frequency is Drude's, unscreened. All electrons are taken to have one mean free path λ, which isn't calculated. Correlations that make electrons heavier are left out."], "values": {"plasma_frequency_eV": 2.45, "rms_fermi_velocity_1e5_m_per_s": 3.7, "resistivity_times_mean_free_path_1e-16_ohm_m2": 32.1, "lowest_plasma_frequency_eV": 1.76, "highest_plasma_frequency_eV": 2.96, "resistivity_times_mean_free_path_along_best_axis_1e-16_ohm_m2": 22.5, "resistivity_times_mean_free_path_along_worst_axis_1e-16_ohm_m2": 56.2}, "structure": {"cell": {"a": 9.453, "b": 13.346, "c": 8.155, "beta": 125.13}, "sites": [["Zr", "4g", 0, 0.1249, 0], ["Zr", "4g", 0, 0.3656, 0], ["Zr", "4i", 0.1154, 0, 0.7497], ["Zr", "4i", 0.3562, 0, 0.232], ["Zr", "8j", 0.1306, 0.2455, 0.76], ["Zr", "8j", 0.2356, 0.1297, 0.491], ["C", "4h", 0, 0.127, 0.5], ["C", "4i", 0.1299, 0, 0.2557], ["C", "8j", 0.1236, 0.2514, 0.2517], ["C", "8j", 0.2469, 0.3766, 0.9991]], "relaxed_in": "r²SCAN", "starting_structure": "a calculated one from the Open Quantum Materials Database"}, "ground_state": {"method": "r²SCAN", "program": "dft", "energy_above_hull_meV_per_atom": 0, "magnetic_order": "none"}, "notes_on_the_results": {"notes": ["The plasma frequency is 2.96 eV at 13° from c, 2.49 along b and 1.76 at 13° from the normal to the bc plane, with a root mean square of 2.45. On their own k-mesh, these sums have 0.25 states per eV and atom at the Fermi level.", "The resistivity times λ is 22.5 × 10⁻¹⁶ Ω m² at 12° from c, 31.9 along b and 56.2 at 12° from the normal to the bc plane, with a harmonic mean of 32.1."]}, "run_times": {"this_property": ["r²SCAN single point with band energies, 8 runs (28 atoms, 105 k-points): from 28 s (bands at 60 k-points) to 1.8 min (bands at 549 k-points) on 16 vCPUs (AMD EPYC), summing to 10 min.", "BoltzTraP2, band interpolation and Boltzmann transport, 4 runs (28 atoms, 7 bands): from 3 s (60 irreducible k-points) to 7 s (1,098 irreducible k-points) on 4 vCPUs (AMD EPYC), summing to 17 s.", "Together these used 2.8 vCPU-hours."]}}